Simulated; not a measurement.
{"title": "CHF₃ breaking its C–F bond, on bare bixbyite In₂O₃(111)", "sort": "an etchant's dissociation", "process": "chemical etching, by neutral molecules or atoms in a vacuum, with no ions, light or solvent", "equation": "the surface + CHF₃(g) → CHF₂ (on 1 O) + F (on 2 In)", "notation": "A star marks an atom that is bound to the rest of the solid, a dot a dangling bond, and (g) one molecule or atom in the gas.", "surface": "bare bixbyite In₂O₃(111).", "molecules": ["CHF₃, trifluoromethane"], "series": [{"series": "A molecule breaks one of its bonds on a bare surface (the surface: bare bixbyite In₂O₃(111))", "what_changes": "the etchant", "here": "CHF₃"}, {"series": "A molecule breaks one of its bonds on a bare surface (the etchant: CHF₃)", "what_changes": "the surface and its site", "here": "bare bixbyite In₂O₃(111)"}], "method": {"slab": "The slab was cut from the bulk crystal, with 3 trilayers, of which the lowest is held. Its back is bare and relaxed. For this record DFT relaxed all but the 40 held atoms of the slab's 120 (In₄₈O₇₂), in a periodic cell of 14.32 by 14.32 Å at 120° (1.78 nm²) that is 25 Å high. The cell's sides and the held atoms' places were set beforehand, with our DFT code, another plane-wave PAW code.", "dft": "Plane-wave PAW DFT in VASP 6.6.1, with a cutoff of 500 eV, the Γ point alone, Gaussian smearing of 0.01 eV and a dipole correction. Each gas is one molecule in a box, at the same cutoff. The PAW datasets are VASP's C_GW_new, F_GW_new, H_GW, In_d and O_GW_new, whose projectors are applied in real space on slabs. Structures were converged on r²SCAN+rVV10's own forces, to 0.03 eV/Å unless a doubt says otherwise, by our optimiser, in which a learned potential only chooses the next point. Each energy is then a single point from a fresh start, with its total moment held at a whole number. Where a closed shell on a slab had orbitals that polarise easily, or a narrow gap, a start with opposed moments was tried too, and a triplet if that won, if the gap was narrow or, in r²SCAN+rVV10, if one atom had filled and empty levels close together. A molecule with a small gap was tried at other total moments. Other methods began from r²SCAN+rVV10's moments, and on a slab kept an open shell's total. The lowest state is given, and that search can miss a lower one. The values in HSE06-D3(BJ), rev-vdW-DF2 and RPBE are such single points on r²SCAN+rVV10's structures, and not those methods' own minima or saddles. RPBE has no dispersion term, so can put a state that dispersion binds, as it does a large adsorbed molecule, far too high. Short launches in RPBE start each run, seed its spins, and print the charges of r²SCAN+rVV10's orbitals, which they then hold still. Their energies and forces, of which VASP can warn, aren't used. HSE06's exact exchange is on VASP's coarser grid (PRECFOCK = Fast), which by an estimate puts about 1% of such cases off by 0.02 to 0.05 eV, or over 10% of a small value.", "search": "Paths were searched with the potential PET-MAD (PET-MAD-S 1.6, learned from r²SCAN without spin), with D3(BJ) added. From 9 choices of reacting atoms it relaxed 112 poses with the bonds half made, tried to climb from 16 of them to saddles, and drove the bonds from 10 other starts, and found 3 paths, repeats included. One of the lowest paths was then tried in DFT. Each saddle has a negative curvature in DFT, and was followed down on both sides. A lower path, or another reaction altogether, may exist. Any barrier between the gas and the path's start wasn't searched for in DFT. Beside those counts, a second search from 40 new starts, with another learned potential, offered DFT no further path. The lowest product was sought from poses of the whole gas, and then by 205 relaxations in another learned potential, with the fragments set down at random sites or as in like cases' products. DFT relaxed 3 of the forms that those searches gave. The times that are listed leave out those searches' runs on the potentials.", "zero_point_terms": "They are harmonic, from the vibrations of 13 atoms at and around the reacting bonds, with all the others held. DFT's are from central differences of 0.03 Å, which soften the turning of an X–H, so that a free H₂'s or HF's reads up to about 200i cm⁻¹. "}, "known_errors": ["This sort of step hasn't been checked against measurements. Where 17 saddles from the same search were set against experiments, mostly for small molecules on silicon and metals, r²SCAN+rVV10's energy from the gas was off by 0.38 eV on average (70% of their mean size), and too low in 16. These checks, and any counts of repeated searches, are from calculations in our DFT code, another code. The quickest 26 of 28 steps that were searched afresh in both codes had the same sort of outcome, though in one a search found only a part of the path. Their r²SCAN+rVV10 barriers and other energies differed by a mean 0.018 eV (under 2%), and by at most 0.05 eV but for two reaction energies (0.13 and 0.28 eV), whose searches probably found different products. The other 2 weren't compared.", "In a random 44 steps with a whole barrier, a harder search from another seed moved that by a mean 0.04 eV (3%), and lowered no highest saddle by over 0.05 eV, but in two it found only a barrier 0.3 or 0.5 eV (5 or 48%) higher. Of eight with a partial or stray path, it lowered one by 1.05 eV (75% of those barriers' mean). Of 11 with no barrier, it gave a saddle in one. ", "Energies are electronic ones, extrapolated to no smearing, with no zero-point, thermal or entropy terms and no spin–orbit coupling. They hold for this slab and coverage, and the slab's size wasn't varied for this case.", "The usual search tries only some starts, at nearby pairs of sites, so for a dissociation it can miss a much easier route, such as an attack from another side or by a farther atom."], "reacting_bonds": {"mechanism_searched": "One C–F bond parts. The halves were drawn towards open atoms of the surface, but are free to end anywhere, or to part further.", "site_and_mechanism": "with F drawn to In and C to O", "bonds_to_break": ["F123–C121"], "pairs_that_the_search_drew_together": ["In103–F123", "O118–C121"]}, "outcome": "One saddle was found on the path. The lowest product found with no other bond of the gas parted, no halogen in an anion's site and no new bond between anions is CHF₂ (on 1 In and 1 O) + F (on 2 In). DFT also met a lower product, in which F123 has taken O119's site, for a reaction energy of -2.79 eV in r²SCAN+rVV10.", "values": [{"quantity": "barrier", "definition": "The energy of the saddle less that of the path's start.", "eV": {"r²SCAN+rVV10": 1.83, "HSE06-D3(BJ)": 2.1, "rev-vdW-DF2": 1.7, "RPBE": 1.72}, "agreement": "The slab's 3 methods with dispersion span 0.40 eV, or 22% of r²SCAN+rVV10's value.", "zero_point_term_to_add_eV": {"r²SCAN+rVV10": -0.1}}, {"quantity": "saddle's energy from the gas", "definition": "The energy of the saddle less that of the reactants apart. It's negative where the saddle lies below the gas's level.", "eV": {"r²SCAN+rVV10": 1.21, "HSE06-D3(BJ)": 1.6, "rev-vdW-DF2": 1.24, "RPBE": 1.76}, "agreement": "The slab's 3 methods with dispersion agree on the sign, and span 0.39 eV, or 32% of r²SCAN+rVV10's value. RPBE, without dispersion, has the same sign as r²SCAN+rVV10.", "zero_point_term_to_add_eV": {"r²SCAN+rVV10": -0.08}}, {"quantity": "reverse barrier", "definition": "The energy of the saddle less that of the path's end.", "eV": {"r²SCAN+rVV10": 3.47, "HSE06-D3(BJ)": 3.65, "rev-vdW-DF2": 3.17, "RPBE": 3.0}, "agreement": "The slab's 3 methods with dispersion span 0.48 eV, or 14% of r²SCAN+rVV10's value.", "zero_point_term_to_add_eV": {"r²SCAN+rVV10": -0.1}}, {"quantity": "largest rise", "definition": "Each method's own largest rise from one state to a later one, between the reactants and the products, among the states that it calculated. In r²SCAN+rVV10 it's from the path's start to the saddle.", "eV": {"r²SCAN+rVV10": 1.83, "HSE06-D3(BJ)": 2.1, "rev-vdW-DF2": 1.7, "RPBE": 1.76}, "agreement": "The slab's 3 methods with dispersion span 0.40 eV, or 22% of r²SCAN+rVV10's value.", "zero_point_term_to_add_eV": {"r²SCAN+rVV10": -0.1}}, {"quantity": "adsorption energy", "definition": "The energy of the path's start less that of the reactants apart. It's negative where the gas binds, before it reacts. Only places near the reacting sites were searched.", "eV": {"r²SCAN+rVV10": -0.63, "HSE06-D3(BJ)": -0.5, "rev-vdW-DF2": -0.46, "RPBE": 0.05}, "agreement": "The slab's 3 methods with dispersion agree on the sign, and span 0.17 eV, or 27% of r²SCAN+rVV10's value. RPBE, without dispersion, has the opposite sign to r²SCAN+rVV10.", "zero_point_term_to_add_eV": {"r²SCAN+rVV10": 0.02}}, {"quantity": "reaction energy", "definition": "The energy of the path's end less that of the reactants apart. It's negative where the step releases energy. The product is the minimum in which this path ends, and may not be the lowest.", "eV": {"r²SCAN+rVV10": -2.26, "HSE06-D3(BJ)": -2.05, "rev-vdW-DF2": -1.93, "RPBE": -1.23}, "agreement": "The slab's 3 methods with dispersion agree on the sign, and span 0.33 eV, or 15% of r²SCAN+rVV10's value. RPBE, without dispersion, has the same sign as r²SCAN+rVV10.", "zero_point_term_to_add_eV": {"r²SCAN+rVV10": 0.02}}, {"quantity": "reaction energy to the lowest product found", "definition": "The energy of the same bond's splitting, to the lowest product of a separate search over sites and conformers, which a learned potential proposed and DFT relaxed. No path to that product was calculated. This case's series take this value. In it C121 is bonded to H122, O119, F125 and F124; F123 is bonded to In101 and In108.", "eV": {"r²SCAN+rVV10": -2.36, "HSE06-D3(BJ)": -2.13, "rev-vdW-DF2": -1.99, "RPBE": -1.29}, "agreement": "The slab's 3 methods with dispersion agree on the sign, and span 0.37 eV, or 16% of r²SCAN+rVV10's value. RPBE, without dispersion, has the same sign as r²SCAN+rVV10."}], "rate_constants": {"about": "log₁₀ of rates in s⁻¹ over one saddle at one site, by harmonic transition-state theory. Each takes its method's energies, and r²SCAN+rVV10's quantum vibrations of the atoms that the zero-point terms cover, with those under 50 cm⁻¹ raised to that. The spread is that of the methods with dispersion. It isn't the whole error, since tunnelling, other paths, anharmonic motion and the other atoms' entropy are left out. None is given where a barrier is too low for the theory, or from a molecule that the method binds by under 3kT. They haven't been checked against measurements, and aren't rates of growth or etching.", "tables": [{"of": "From the gas over the saddle. It's for a free site and an ideal gas at 1 Torr, and holds while adsorbed molecules mostly desorb again. None is given where they would mostly fill the site.", "rates": [{"celsius": 25, "log10_per_second": {"r²SCAN+rVV10": -17.5, "HSE06-D3(BJ)": -24.1, "rev-vdW-DF2": -18.1, "RPBE": -26.9}, "spread_in_decades": 6.6}, {"celsius": 250, "log10_per_second": {"r²SCAN+rVV10": -8.7, "HSE06-D3(BJ)": -12.5, "rev-vdW-DF2": -9.0, "RPBE": -14.1}, "spread_in_decades": 3.8}, {"celsius": 600, "log10_per_second": {"r²SCAN+rVV10": -3.7, "HSE06-D3(BJ)": -6.0, "rev-vdW-DF2": -3.9, "RPBE": -6.9}, "spread_in_decades": 2.3}]}, {"of": "From the path's start over the saddle. The molecule can desorb instead, so this doesn't rank gases by how readily they react.", "rates": [{"celsius": 25, "log10_per_second": {"r²SCAN+rVV10": -16.6, "HSE06-D3(BJ)": -21.0, "rev-vdW-DF2": -14.4, "RPBE": null}, "spread_in_decades": 6.6}, {"celsius": 250, "log10_per_second": {"r²SCAN+rVV10": -3.6, "HSE06-D3(BJ)": -6.2, "rev-vdW-DF2": -2.4, "RPBE": null}, "spread_in_decades": 3.8}, {"celsius": 600, "log10_per_second": {"r²SCAN+rVV10": 3.3, "HSE06-D3(BJ)": 1.8, "rev-vdW-DF2": 4.1, "RPBE": null}, "spread_in_decades": 2.3}]}, {"of": "Backwards from the path's end over the saddle.", "rates": [{"celsius": 25, "log10_per_second": {"r²SCAN+rVV10": -43.7, "HSE06-D3(BJ)": -46.8, "rev-vdW-DF2": -38.6, "RPBE": -35.7}, "spread_in_decades": 8.2}, {"celsius": 250, "log10_per_second": {"r²SCAN+rVV10": -18.8, "HSE06-D3(BJ)": -20.6, "rev-vdW-DF2": -16.0, "RPBE": -14.3}, "spread_in_decades": 4.6}, {"celsius": 600, "log10_per_second": {"r²SCAN+rVV10": -5.5, "HSE06-D3(BJ)": -6.6, "rev-vdW-DF2": -3.8, "RPBE": -2.8}, "spread_in_decades": 2.8}]}]}, "states": {"about": "All of these are r²SCAN+rVV10's, unless a key names another method. An atom's number is its place in the cell, and a bonded neighbour is any atom within about 1.3 times the sum of the covalent radii, which at a saddle can be a mere contact. Energies count from the surface before the step, with any arriving gas far away. An imaginary wavenumber is from DFT's curvature along a direction that the optimiser's model gave, so its size is roughly a lower limit. Stiff vibrations are the harmonic ones above 1300 cm⁻¹, of the atoms around the reacting bonds alone. A slab's gap and edges are those of the whole thin slab at its k-points, surface states and underside included, so they aren't the material's own. Where a molecule has no bound empty level, its LUMO is a state of its box. The dipole is the whole cell's, and is positive where its positive end is on top. Bader's charges are from VASP's smooth valence density, in basins that critic2 found, and in tests lay up to 0.23 e from those of our DFT code (about 6% of Si's, and 10% of H's). ", "in_order": [{"state": "the surface before the step", "is": "a minimum", "bonded_neighbours_Å": {"In103": "O118 2.11, O83 2.14, O115 2.16, O85 2.16, O88 2.17", "O118": "In103 2.11, In100 2.16, In95 2.16"}, "bader_charges_e": {"In103": 1.86, "O118": -1.22}, "gap_eV": {"r²SCAN+rVV10": 1.39, "HSE06-D3(BJ)": 2.35}, "band_edges_from_the_vacuum_eV": {"r²SCAN+rVV10": {"highest_filled": -6.52, "lowest_empty": -5.13}, "HSE06-D3(BJ)": {"highest_filled": -7.22, "lowest_empty": -4.87}}, "dipole_e_Å": -0.04}, {"state": "the arriving gas", "is": "a molecule of CHF₃", "lengths_Å": {"F123–C121": 1.34}, "stiff_vibrations_per_cm": [1368, 1372, 3106], "bonded_neighbours_Å": {"C121": "H122 1.09, F123 1.34, F125 1.34, F124 1.34", "F123": "C121 1.34"}, "bader_charges_e": {"C121": 1.88, "F123": -0.67}, "homo_lumo_gap_eV": {"r²SCAN+rVV10": 9.81, "HSE06-D3(BJ)": 10.62}}, {"state": "the path's start", "is": "a minimum", "energy_eV": -0.63, "lengths_Å": {"F123–C121": 1.37, "In103–F123": 2.65, "O118–C121": 3.1}, "stiff_vibrations_per_cm": [1346, 1400, 3087], "bonded_neighbours_Å": {"In103": "O118 2.14, O83 2.14, O85 2.15, O115 2.15, O88 2.17", "O118": "In103 2.14, In95 2.18, In100 2.18", "C121": "H122 1.10, F124 1.32, F125 1.36, F123 1.37", "F123": "C121 1.37"}, "bader_charges_e": {"In103": 1.89, "O118": -1.24, "C121": 1.76, "F123": -0.68, "sum over the atoms from the gas": -0.03}, "gap_eV": {"r²SCAN+rVV10": 1.41, "HSE06-D3(BJ)": 2.38}, "dipole_e_Å": 0.05}, {"state": "the saddle", "is": "a saddle", "energy_eV": 1.21, "lengths_Å": {"F123–C121": 2.23, "In103–F123": 2.12, "O118–C121": 2.35}, "imaginary_wavenumber_per_cm": 487, "stiff_vibrations_per_cm": [1311, 1462, 3218], "bonded_neighbours_Å": {"In103": "F123 2.12, O85 2.16, O88 2.17, O115 2.18, O83 2.21, O118 2.21", "O118": "In100 2.19, In95 2.20, In103 2.21", "C121": "H122 1.08, F125 1.27, F124 1.27", "F123": "In103 2.12"}, "bader_charges_e": {"In103": 1.97, "O118": -1.2, "C121": 1.56, "F123": -0.75, "sum over the atoms from the gas": -0.11}, "gap_eV": {"r²SCAN+rVV10": 1.4, "HSE06-D3(BJ)": 2.37}, "dipole_e_Å": 0.5}, {"state": "the path's end", "is": "a minimum", "energy_eV": -2.26, "lengths_Å": {"F123–C121": 3.33, "In103–F123": 2.22, "O118–C121": 1.35}, "stiff_vibrations_per_cm": [1339, 1374, 3062], "bonded_neighbours_Å": {"In103": "O85 2.13, O88 2.13, O115 2.15, O83 2.24, O118 2.34, F123 2.22", "O118": "C121 1.35, In100 2.30, In103 2.34, In95 2.41", "C121": "H122 1.10, O118 1.35, F125 1.36, F124 1.38", "F123": "In103 2.22, In97 2.30"}, "bader_charges_e": {"In103": 1.98, "O118": -1.27, "C121": 1.75, "F123": -0.78, "sum over the atoms from the gas": -0.24}, "gap_eV": {"r²SCAN+rVV10": 1.41, "HSE06-D3(BJ)": 2.38}, "dipole_e_Å": -0.13, "other_bonds_since_the_reactants": "In97–F123 formed"}]}, "structures": {"about": "Positions in Å of the reacting groups and the atoms that hold them, with the vacuum along +z. The minima and saddles are r²SCAN+rVV10's. The slab is periodic in its plane, so two bonded atoms may be printed a cell apart.", "the path's start": "O83 12.73 0.95 11.91; O85 10.66 -1.72 12.12; O88 9.04 0.70 12.35; In95 12.53 -2.81 12.85; In97 9.25 -3.30 12.66; In100 14.32 -0.01 13.21; In103 11.05 0.20 13.01; O115 10.90 2.26 13.62; O118 12.53 -0.97 14.01; C121 10.08 -1.56 15.81; H122 11.13 -1.73 15.56; F123 9.66 -0.41 15.19; F124 9.85 -1.42 17.10; F125 9.27 -2.54 15.34", "the saddle": "O83 12.67 0.91 11.96; O85 10.72 -1.72 12.08; O88 9.03 0.72 12.31; In95 12.52 -2.83 12.81; In97 9.27 -3.24 12.68; In100 14.33 0.01 13.14; In103 10.96 0.15 13.13; O115 10.88 2.26 13.66; O118 12.61 -1.00 14.04; C121 11.63 -1.30 16.16; H122 12.67 -1.21 15.88; F123 9.98 -0.84 14.73; F124 11.07 -0.37 16.82; F125 11.08 -2.44 16.24", "the path's end": "O83 12.63 0.86 12.01; O85 10.88 -1.69 12.05; O88 9.00 0.73 12.27; In95 12.54 -2.94 12.73; In97 9.30 -3.08 12.80; In100 14.38 0.05 13.04; In103 10.85 0.13 13.15; O115 10.84 2.21 13.67; O118 12.65 -1.00 14.14; C121 12.59 -1.02 15.49; H122 13.55 -0.84 15.99; F123 9.52 -1.28 14.22; F124 11.70 -0.06 15.91; F125 12.10 -2.22 15.92"}, "run_times": ["search for the step's paths with the learned potential PET-MAD and D3(BJ) (125 atoms): 2,135 s on 16 vCPUs (AMD EPYC).", "starts for a second search with the learned potential PET-MAD and D3(BJ) (125 atoms): 357 s on 8 vCPUs (AMD EPYC).", "searches for saddles and their ends with a learned potential, and not DFT (125 atoms): 161 s on one shared H100.", "r²SCAN+rVV10 relaxation in VASP, with the learned potential PET-MAD choosing the steps, 7 runs (120 to 125 atoms): 376 to 2,886 s each on 32 vCPUs (AMD EPYC).", "r²SCAN+rVV10 single point in VASP, after a rough start in RPBE, 10 runs (120 to 125 atoms): 527 to 1,215 s each on 32 vCPUs (AMD EPYC, Intel Xeon).", "r²SCAN+rVV10 relaxation of a molecule in VASP, with the learned potential PET-MAD choosing the steps (5 atoms): 305 s on 8 vCPUs (AMD EPYC).", "r²SCAN+rVV10 single point of a molecule in VASP, after a rough start in RPBE (5 atoms): 122 s on 8 vCPUs (AMD EPYC).", "r²SCAN+rVV10 search for saddles and their ends in VASP, with the learned potential PET-MAD choosing the steps (125 atoms): 8,862 s on 32 vCPUs (AMD EPYC).", "rev-vdW-DF2 single point in VASP, after a rough start in RPBE, 5 runs (120 to 125 atoms): 477 to 887 s each on 16 vCPUs (AMD EPYC, Intel Xeon).", "RPBE single point in VASP, after a rough start in RPBE, 5 runs (120 to 125 atoms): 424 to 708 s each on 16 vCPUs (AMD EPYC, Intel Xeon).", "HSE06-D3(BJ) single point in VASP, after a rough start in RPBE, 5 runs (120 to 125 atoms): 1,458 to 3,247 s each on 32 vCPUs (AMD EPYC).", "rev-vdW-DF2 single point of a molecule in VASP, after a rough start in RPBE (5 atoms): 44 s on 8 vCPUs (Intel Xeon).", "RPBE single point of a molecule in VASP, after a rough start in RPBE (5 atoms): 19 s on 8 vCPUs (Intel Xeon).", "HSE06-D3(BJ) single point of a molecule in VASP, after a rough start in RPBE (5 atoms): 35 s on 8 vCPUs (Intel Xeon).", "r²SCAN+rVV10 force constants by finite differences in VASP, 4 runs (120 to 125 atoms): 10,954 to 20,881 s each on 32 vCPUs (AMD EPYC).", "r²SCAN+rVV10 force constants by finite differences in VASP (5 atoms): 660 s on 8 vCPUs (AMD EPYC)."]}